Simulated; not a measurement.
{"formula": "Sr2PuCl8", "space_group": "C2/m", "property": "magnetic ground state among collinear orders", "method": {"name": "r²SCAN+U (U = 1 eV on Pu)", "program": "dft", "known_error": "Our tests don't give its error for the magnetic order of a compound of Np or Pu, and it can choose the wrong order, or give one to a crystal that really has none."}, "notes": ["The moments are spins alone, and a site's is that within a sphere whose radius is about 0.4 of its atom's shortest bond.", "The values with spin–orbit coupling rest on a further run, with no atom moved and the spins started along c. All the others leave it out. A small change in an actinide's spin doesn't show that the coupling matters little.", "The moments on plutonium are the spins alone, without the orbital moment, which opposes the spin and is usually as large or larger. The real moments on plutonium, and their order, may be quite different, or they may vanish."], "caution": "Some of these results are doubtful; see the notes after them.", "structure": {"cell": {"a": 12.428, "b": 9.423, "c": 5.917, "beta": 109.17}, "sites": [["Sr", "4i", 0.3464, 0, 0.6323], ["Pu", "2a", 0, 0, 0], ["Cl", "4i", 0.128, 0, 0.7406], ["Cl", "4i", 0.4097, 0, 0.1893], ["Cl", "8j", 0.1469, 0.1874, 0.257]], "relaxed_in": "r²SCAN+U (U = 1 eV on Pu)", "starting_structure": "a calculated one from the Alexandria database"}, "values": {"magnetic_order": "ferromagnetic", "kind_of_order_is_decided_in_this_method": false, "net_moment_μB_per_formula_unit": 4.0, "magnetisation_T": 0.14, "site_moments_μB": {"Pu": 3.83}, "with_spin_orbit": {"sizes_of_spin_moments_μB": {"Pu": 3.66}, "net_spin_moment_μB_per_formula_unit": 3.86}, "without_it_on_the_same_k_points": {"sizes_of_spin_moments_μB": {"Pu": 3.83}, "net_spin_moment_μB_per_formula_unit": 4.0}, "list_of_orders": [{"order": "parallel spins", "energy_meV_per_magnetic_atom": 0}, {"order": "spins opposed in all of the Pu–Pu pairs at 5.92 Å and all at 7.80 Å", "energy_meV_per_magnetic_atom": 0.0}, {"order": "spins opposed in all of the Pu–Pu pairs at 5.92 Å and half at 7.80 Å", "energy_meV_per_magnetic_atom": 0.1}, {"order": "spins opposed in none of the Pu–Pu pairs at 5.92 Å and half at 7.80 Å", "energy_meV_per_magnetic_atom": 0.2}]}, "ground_state": {"method": "r²SCAN+U", "program": "dft", "energy_above_hull_meV_per_atom": 32}, "notes_on_the_results": {"notes": ["By their coarse meshes of k-points, the list's energies can be several meV off.", "The lowest orders that were compared lie within 1 meV per magnetic atom of each other, so in this method the crystal would order only below about 10 K, if at all, unless other pairs of spins couple more strongly.", "The magnetic order is undecided, since the lowest states are too close to rank with confidence. One of them has opposed spins and no net moment, and the values are for another.", "This is the lowest state found from six collinear starts. The list's distances and energies, per Pu, are from rougher runs with fewer k-points, on the structure relaxed from parallel spins. With the full k-points, and relaxed only where that promised a gain, the best other state lies within 0.1 meV per Pu of it. The gap depends on the order: in r²SCAN+U and on the same k-points, another state, with opposed spins and no net moment, has a gap that is 0.08 eV wider. The list leaves out further states, from +0.3 up.", "The electrons with a U may settle in several states, and this is the lowest that a search found in this cell."]}}